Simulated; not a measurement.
{"material": "R-3m YOF(01-12) on Im-3m Fe(110)", "what": "A dielectric film's permittivity, and the inverse capacitance of its ideal interface, calculated in r²SCAN+rVV10", "check_against_measurements": "The interface capacitance from this method failed its check against measurements, so it is only an ideal, abrupt interface's and shouldn't be taken for a real device's. On six measured capacitors it did worse than guessing, being about 60 m²/F too low for two of amorphous Al₂O₃, for which sapphire stood in, and from 7 too low to 9 too high for the others. The permittivities were far better than guessing, but also missed the bars that were set beforehand: the static one through a few crystals with soft modes, and the electronic one narrowly.", "cell": {"method": "Both lattices are from r²SCAN+rVV10 in VASP, and the electrode is strained to fit the film. This is the pair's smallest fit, whose faces needn't be those that would grow. The learned potential PET-MAD, with D3's dispersion, relaxed 32 placings and chose the endings and how the two lie. The potential has no spin, so it held the electrode rigid, with stand-ins for any Fe or Co. r²SCAN+rVV10 in our DFT code then relaxed the stack to 0.01 eV/Å, within any symmetry that it nearly had, and with the electrode's last 3 Å held where that potential left it. In DFT the electrode started as a ferromagnet. It wasn't searched for unstable modes, and nothing tests whether the two would react.", "film": {"bulk_lattice_lengths_A": [3.786, 3.786, 18.832], "atoms": 84, "thickness_between_outer_atoms_A": 20.7, "plane_at_the_interface_before_relaxing": "2 F and 2 O"}, "electrode": {"bulk_lattice_lengths_A": [2.855, 2.855, 2.855], "atoms": 45, "thickness_between_outer_atoms_A": 8.3, "plane_at_the_interface_before_relaxing": "9 Fe", "strain_in_the_plane": "+2.1% and −5.0%"}, "shortest_distance_across": "2.08 Å, from the electrode's Fe to the film's O"}, "definitions": "The permittivity is along the film's normal. For a film of thickness t, 1/C per area is t/(ε ε₀) plus this one interface's inverse capacitance, and a capacitor's other interface adds its own. t counts from where the film would begin if all its atoms had the density of its middle, and each Å by which that plane is moved into the film adds 11.29/ε m²/F. A negative value only means that the film acts thinner than t. The added oxide thickness is the same quantity in Å of SiO₂. The electrode's imperfect screening is included. A small part of that, the Fermi level's rise within its bands, was worked out from its levels outside the program. Here t counts from 1.19 Å above the electrode's highest atom. Our DFT code's own output counts t from the input's dielectric_boundary, midway between the two sides, and lacks that small part, so it prints another value.", "with_relaxed_ions": {"method": "r²SCAN+rVV10, on 4×4 k-points with 0.15 eV of Gaussian smearing. A charged sheet over the film draws in 3×10¹² electrons per cm², and the values come from a straight line through the potential's change in the film. The ions relax in its field, at 0 K, with the film free along its normal and in shear but clamped in its plane. Constant forces cancel those that the first relaxation left.", "program": "Our DFT code (PAW, 500 eV)", "known_error": "The permittivity was a median of 4% from measurements at room temperature, on 39 crystals, but four of the five measured above 30 came out 18 to 110% too high. The inverse capacitance failed its check, and in trials on about 40 stacks a thicker film, a tighter relaxation or an electrode's finer k-mesh moved it by up to 0.8 m²/F, but for one that then fell into another structure.", "moment_of_the_cell_bohr_magnetons": 121.2, "errors_from_the_lines_bend_and_any_leak_alone": {"permittivity": 0.05, "inverse_capacitance_m2_per_F": 0.05}, "static_permittivity": 12.0, "inverse_interface_capacitance_m2_per_F": -1.7, "added_oxide_thickness_A": -0.6}, "with_frozen_ions": {"method": "r²SCAN+rVV10, on 4×4 k-points with 0.15 eV of Gaussian smearing. A charged sheet over the film draws in 3×10¹² electrons per cm², and the values come from a straight line through the potential's change in the film. The ions are frozen.", "program": "Our DFT code (PAW, 500 eV)", "known_error": "The permittivity was 5% too high on average, against 36 measured crystals. This inverse capacitance wasn't compared with measurements. A k-mesh twice as fine moved it by up to 0.3 m²/F on ten electrodes. VASP repeated it within 0.5 on five of the six stacks that had a value in both codes.", "moment_of_the_cell_bohr_magnetons": 121.2, "errors_from_the_lines_bend_and_any_leak_alone": {"permittivity": 0.002, "inverse_capacitance_m2_per_F": 0.02}, "electronic_permittivity": 3.31, "inverse_interface_capacitance_m2_per_F": -1.0, "added_oxide_thickness_A": -0.3}, "bulk_crystal": {"method": "The dielectric response of the film's bulk crystal in r²SCAN+rVV10, along the film's normal, at 0 K and in a fixed cell", "program": "our DFT code", "known_error": "Against measurements, the electronic value was 5% too high on average (41 crystals). The static one was a median of 5% off (43), but up to 60% too high where a mode is soft, and over three times too high in rutile.", "pressure_at_this_lattice_GPa": 0.0, "static_permittivity": 12.1, "electronic_permittivity": 3.31}, "structure": {"about": "As relaxed above. The first 84 atoms are the film's.", "cell_in_the_plane_A": [[0.0, 6.647], [-7.572, 0.0]], "symbols": "O F Y Y F O O F Y Y F O O F Y Y F O O F Y Y F O O F Y Y F O O F Y Y F O O F Y Y F O O F Y Y F O O F Y Y F O O F Y Y F O O F Y Y F O O F Y Y F O O F Y Y F O O F Y Y F O Fe Fe Fe Fe Fe Fe Fe Fe Fe Fe Fe Fe Fe Fe Fe Fe Fe Fe Fe Fe Fe Fe Fe Fe Fe Fe Fe Fe Fe Fe Fe Fe Fe Fe Fe Fe Fe Fe Fe Fe Fe Fe Fe Fe Fe", "positions_A": "-1.43 3.63 36.34; -3.33 0.27 36.48; -1.43 1.56 35.60; -3.33 4.54 35.59; -1.43 5.95 34.89; -7.11 2.39 34.76; -3.33 4.77 33.34; -1.43 1.29 33.26; -3.33 2.63 32.55; -1.43 5.65 32.49; -7.11 0.35 31.79; -1.43 3.52 31.72; -1.43 5.86 30.23; -3.33 2.36 30.16; -1.43 3.72 29.47; 0.46 6.74 29.38; -1.43 1.44 28.69; 0.46 4.60 28.63; -3.32 0.29 27.13; -1.43 3.44 27.07; -3.32 4.79 26.38; -1.43 1.17 26.28; 0.46 2.52 25.59; -1.43 5.67 25.53; -1.43 1.36 24.04; -3.32 4.54 23.97; -1.43 5.87 23.28; -3.33 2.26 23.19; -1.43 3.58 22.52; 0.46 6.77 22.44; -3.33 2.49 20.93; -1.42 5.55 20.88; -3.34 0.31 20.18; -1.44 3.32 20.10; 0.49 4.71 19.30; -1.43 1.16 19.40; -1.47 3.40 17.87; -3.34 0.34 17.72; -1.41 1.35 17.11; -3.31 4.43 16.98; -1.40 5.71 16.88; 0.38 2.36 16.02; -5.22 3.63 36.34; 0.46 0.27 36.48; -5.22 1.56 35.60; -7.11 4.54 35.59; -5.22 5.95 34.89; -3.33 2.39 34.76; -7.11 4.77 33.34; -5.22 1.29 33.26; -7.11 2.63 32.55; -5.22 5.65 32.49; -3.33 0.35 31.79; -5.22 3.52 31.72; -5.22 5.86 30.23; -7.11 2.36 30.16; -5.22 3.72 29.47; -3.32 6.74 29.38; -5.22 1.44 28.69; -3.32 4.60 28.63; -7.11 0.29 27.13; -5.22 3.44 27.07; 0.46 4.79 26.38; -5.22 1.17 26.28; -3.33 2.53 25.59; -5.22 5.67 25.53; -5.22 1.36 24.04; -7.11 4.53 23.97; -5.22 5.87 23.28; 0.46 2.26 23.19; -5.22 3.58 22.51; -3.32 6.77 22.42; 0.47 2.48 20.93; -5.22 5.56 20.89; -7.10 0.31 20.20; -5.21 3.30 20.06; -3.34 4.76 19.29; -5.22 1.16 19.38; -5.16 3.36 17.79; -7.10 0.30 17.80; -5.26 1.34 16.99; 0.46 4.40 17.03; -5.24 5.70 16.86; -3.13 2.38 15.75; -1.54 3.36 6.00; -2.38 4.47 8.05; -1.54 3.35 10.10; -2.36 4.46 12.11; -1.59 3.39 14.22; -4.07 3.36 6.00; -4.91 4.47 8.05; -4.07 3.36 10.09; -4.91 4.47 12.16; -4.09 3.36 14.20; -3.23 5.57 6.00; -4.07 0.04 8.05; -3.22 5.57 10.08; -4.06 0.03 12.07; -3.23 5.57 14.04; -2.38 1.14 6.00; -3.23 2.25 8.05; -2.38 1.14 10.09; -3.22 2.25 12.13; -2.38 1.12 14.19; -6.59 3.36 6.00; -7.43 4.47 8.05; -6.59 3.37 10.10; -7.42 4.47 12.16; -6.60 3.37 14.22; -5.75 5.57 6.00; -6.59 0.04 8.05; -5.75 5.58 10.10; -6.60 0.05 12.17; -5.74 5.59 14.24; -4.91 1.14 6.00; -5.75 2.25 8.05; -4.92 1.15 10.08; -5.77 2.27 12.12; -4.85 1.11 14.00; -0.70 5.57 6.00; -1.54 0.04 8.05; -0.69 5.58 10.10; -1.54 0.04 12.15; -0.71 5.61 14.19; -7.43 1.14 6.00; -0.70 2.25 8.05; -7.44 1.15 10.11; -0.70 2.25 12.20; -7.34 1.14 14.31"}, "run_times": ["structure search with the learned potential PET-MAD and D3 (129 atoms): 269 s on 16 vCPUs (AMD EPYC).", "r²SCAN+rVV10 relaxation of the stack in our DFT code (129 atoms): 1,372 s on 32 vCPUs (AMD EPYC).", "r²SCAN+rVV10 gating of the stack with frozen ions in our DFT code (129 atoms): 1,225 s on 32 vCPUs (AMD EPYC).", "r²SCAN+rVV10 gating of the stack with relaxed ions in our DFT code (129 atoms): 4,916 s on 60 vCPUs (Intel Xeon).", "r²SCAN+rVV10 dielectric response of the bulk crystal in our DFT code (6 atoms): 47 s on 16 vCPUs (AMD EPYC)."]}